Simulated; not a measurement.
{"formula": "RaSO4", "space_group": "Pnma", "property": "relaxed structure and formation energy", "method": {"name": "r²SCAN", "program": "dft", "known_error": "On oxides and halides in our tests, it missed measured formation enthalpies by 0.07 eV per atom and volumes by 1% on average."}, "notes": ["A learned potential took the relaxation's first steps, and DFT finished it. No distortion of lower symmetry was looked for, except any that an order of spins or orbitals brings, so the crystal may be unstable against one.", "The values with spin–orbit coupling rest on a further run, with no atom moved. All the others leave it out.", "The hull is built from a list of measured and predicted phases of these elements, in the same method. Most of those were relaxed by a learned potential and then loosely by DFT, which in a few left the potential's cell as it was.", "A label such as O1 counts that element's sites, in the structure's order.", "The formation energy is relative to bcc Ra, orthorhombic S₈ and O₂ molecules.", "Rough estimates, from structures that learned potentials relaxed, put some other structures of this formula higher, and DFT didn't calculate them.", "Nearly all the compounds of Ra from which the hull is built are copies of like elements' compounds, so a missing competing phase is likelier than usual.", "Radium has no stable isotope, so this crystal is radioactive.", "The gap in r²SCAN is typically 20 to 30% too narrow, by our tests."], "values": {"formation_energy_eV_per_atom": -2.415, "energy_above_hull_meV_per_atom": 0, "cohesive_energy_eV_per_atom": 5.05, "band_gap_eV": 6.52, "gap_is_direct": false, "least_direct_gap_eV": 6.58, "density_g_per_cm3": 5.74, "volume_Å3_per_atom": 15.53, "magnetic_order": "none", "formation_energy_with_spin_orbit_eV_per_atom": -2.412, "band_gap_with_spin_orbit_eV": 6.53, "least_direct_gap_with_spin_orbit_eV": 6.58, "dimensions_of_bonding": 3, "is_polar": false, "nearest_neighbours_Å": {"S–O": 1.47, "Ra–O": 2.88}, "neighbours": {"Ra": "12 O at 2.88 to 3.36 Å", "S": "4 O (1 at 1.47, 1 at 1.48 and 2 at 1.49 Å)", "O1": "1 S at 1.48 Å and 3 Ra (1 at 2.90 and 2 at 3.14 Å)", "O2": "1 S at 1.47 Å and 3 Ra (1 at 2.91 and 2 at 3.36 Å)", "O3": "1 S at 1.49 Å and 3 Ra (1 at 2.88, 1 at 2.90 and 1 at 2.98 Å)"}, "shortest_distances_of_other_pairs_Å": {"Ra–S": 3.6}, "lowest_mixture_of_other_formulas": [{"formula": "Ra16(SO3)5(SO4)11", "space_group": "P1", "share_of_atoms": 0.948, "formation_energy_eV_per_atom": -2.379, "structure_is_by_analogy": true}, {"formula": "O2", "space_group": "C2/m", "share_of_atoms": 0.052, "formation_energy_eV_per_atom": -0.028, "structure_is_from": "the Materials Project"}], "energy_above_that_mixture_meV_per_atom": -158}, "measured": ["Measured: density 5.77 g/cm³.", "Measured: formation enthalpy -2.5412 eV/atom (298 K).", "Measured: formation enthalpy -352 kcal/mol (298 K).", "Measured: formation enthalpy -1471.1 kJ/mol (298 K)."], "structure": {"cell": {"a": 9.169, "b": 5.535, "c": 7.342}, "sites": [["Ra", "4c", 0.1851, 0.25, 0.1588], ["S", "4c", 0.0621, 0.25, 0.6932], ["O", "4c", 0.1781, 0.25, 0.5532], ["O", "4c", 0.415, 0.25, 0.8864], ["O", "8d", 0.0804, 0.0322, 0.811]], "relaxed_in": "r²SCAN", "before_relaxation": {"source": "a guess, made by putting other elements into another crystal's structure, with its cell estimated from like compounds, by learned potentials and a fit to DFT's volumes", "space_group": "Pnma", "cell": {"a": 9.12, "b": 5.579, "c": 7.339}, "sites": [["Ra", "4c", 0.1805, 0.25, 0.1626], ["S", "4c", 0.0688, 0.25, 0.6909], ["O", "4c", 0.194, 0.25, 0.5609], ["O", "4c", 0.4264, 0.25, 0.904], ["O", "8d", 0.081, 0.0338, 0.8108]]}}, "notes_on_the_results": {"notes": ["Through its 12 O, Ra shares faces with 4 Ra, edges with 6 Ra and 5 S, and corners with 2 S. Through its 4 O, S shares edges with 5 Ra, and corners with 2 Ra.", "The relaxed crystal is itself among the listed phases, one built by analogy with a form of BaSO₄.", "No moments survive from a start with parallel spins.", "The band gap is indirect, from a point near k = (0, 0, 0.33) to Γ. At their nearest, the two edges' k-points lie 0.29 Å⁻¹ apart. The least direct gap lies at Γ. Here k is in the reciprocal axes of the conventional cell."]}, "run_times": {"relaxation_and_ground_state": ["The learned potential PET-MAD, first guess at the structure, which DFT may not use (24 atoms): 20 s on 4 vCPUs (AMD EPYC).", "r²SCAN single point, 3 runs (24 atoms): from 45 s (24 k-points) to 1.9 min (24 k-points, spin-polarised) on 4 vCPUs (Intel Xeon), summing to 3.7 min.", "r²SCAN relaxation (24 atoms, 24 k-points, 8 steps): 55 s on 16 vCPUs (Intel Xeon).", "r²SCAN single point with band energies (24 atoms, 24 k-points, bands at 55 k-points): 21 s on 16 vCPUs (Intel Xeon).", "r²SCAN single point with band energies (24 atoms, 24 k-points, bands at 18 k-points): 75 s on 4 vCPUs (Intel Xeon).", "r²SCAN+SOC single point with band energies (24 atoms, 24 k-points, bands at 14 k-points): 2.9 min on 16 vCPUs (Intel Xeon).", "Together these used 88 vCPU-minutes."]}}